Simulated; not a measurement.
{"formula": "ZnS", "space_group": "P3m1", "property": "electric field gradients and quadrupole couplings", "method": {"name": "r²SCAN", "program": "dft", "known_error": "In our tests on 74 crystals, 83 quadrupole couplings of various elements lay typically 10% from the measured ones, and within 25% four times in five, though small ones can be far off."}, "notes": ["The gradients are for atoms at rest. Vzz is the tensor's principal value of largest size. A coupling is the size of eQVzz/h, for the isotope's tabulated quadrupole moment Q (Stone, IAEA, INDC(NDS)-0833, 2021). A site's number counts its element's sites in the structure's order.", "The remaining notes are on the crystal's structure and ground state.", "The gap in r²SCAN is typically 20 to 30% too narrow, by our tests."], "values": {"sites": {"Zn1": {"Vzz_1e21_V_per_m2": 0.019, "asymmetry": 0.0, "Vzz_axis": "along c (towards a neighbouring S)", "isotope": "67Zn", "quadrupole_coupling_size_MHz": 0.057, "highest_NQR_line_MHz": 0.017}, "Zn2": {"Vzz_1e21_V_per_m2": 0.036, "asymmetry": 0.0, "Vzz_axis": "along c (towards a neighbouring S)", "isotope": "67Zn", "quadrupole_coupling_size_MHz": 0.106, "highest_NQR_line_MHz": 0.032}, "Zn3": {"Vzz_1e21_V_per_m2": 0.023, "asymmetry": 0.0, "Vzz_axis": "along c (towards a neighbouring S)", "isotope": "67Zn", "quadrupole_coupling_size_MHz": 0.068, "highest_NQR_line_MHz": 0.02}, "Zn4": {"Vzz_1e21_V_per_m2": 0.04, "asymmetry": 0.0, "Vzz_axis": "along c (towards a neighbouring S)", "isotope": "67Zn", "quadrupole_coupling_size_MHz": 0.117, "highest_NQR_line_MHz": 0.035}, "Zn5": {"Vzz_1e21_V_per_m2": 0.022, "asymmetry": 0.0, "Vzz_axis": "along c (towards a neighbouring S)", "isotope": "67Zn", "quadrupole_coupling_size_MHz": 0.065, "highest_NQR_line_MHz": 0.02}, "Zn6": {"Vzz_1e21_V_per_m2": 0.034, "asymmetry": 0.0, "Vzz_axis": "along c (towards a neighbouring S)", "isotope": "67Zn", "quadrupole_coupling_size_MHz": 0.099, "highest_NQR_line_MHz": 0.03}, "Zn7": {"Vzz_1e21_V_per_m2": 0.0}, "Zn8": {"Vzz_1e21_V_per_m2": -0.078, "asymmetry": 0.0, "Vzz_axis": "along c (towards a neighbouring S)", "isotope": "67Zn", "quadrupole_coupling_size_MHz": 0.229, "highest_NQR_line_MHz": 0.069}, "Zn9": {"Vzz_1e21_V_per_m2": 0.014, "asymmetry": 0.0, "Vzz_axis": "along c (towards a neighbouring S)", "isotope": "67Zn", "quadrupole_coupling_size_MHz": 0.041, "highest_NQR_line_MHz": 0.012}, "Zn10": {"Vzz_1e21_V_per_m2": -0.087, "asymmetry": 0.0, "Vzz_axis": "along c (towards a neighbouring S)", "isotope": "67Zn", "quadrupole_coupling_size_MHz": 0.258, "highest_NQR_line_MHz": 0.077}, "Zn11": {"Vzz_1e21_V_per_m2": 0.005, "asymmetry": 0.0, "Vzz_axis": "along c (towards a neighbouring S)", "isotope": "67Zn", "quadrupole_coupling_size_MHz": 0.016, "highest_NQR_line_MHz": 0.005}, "Zn12": {"Vzz_1e21_V_per_m2": 0.005, "asymmetry": 0.0, "Vzz_axis": "along c (towards a neighbouring S)", "isotope": "67Zn", "quadrupole_coupling_size_MHz": 0.016, "highest_NQR_line_MHz": 0.005}, "Zn13": {"Vzz_1e21_V_per_m2": -0.086, "asymmetry": 0.0, "Vzz_axis": "along c (towards a neighbouring S)", "isotope": "67Zn", "quadrupole_coupling_size_MHz": 0.254, "highest_NQR_line_MHz": 0.076}, "Zn14": {"Vzz_1e21_V_per_m2": 0.007, "asymmetry": 0.0, "Vzz_axis": "along c (towards a neighbouring S)", "isotope": "67Zn", "quadrupole_coupling_size_MHz": 0.02, "highest_NQR_line_MHz": 0.006}, "Zn15": {"Vzz_1e21_V_per_m2": 0.027, "asymmetry": 0.0, "Vzz_axis": "along c (towards a neighbouring S)", "isotope": "67Zn", "quadrupole_coupling_size_MHz": 0.08, "highest_NQR_line_MHz": 0.024}, "Zn16": {"Vzz_1e21_V_per_m2": 0.046, "asymmetry": 0.0, "Vzz_axis": "along c (towards a neighbouring S)", "isotope": "67Zn", "quadrupole_coupling_size_MHz": 0.135, "highest_NQR_line_MHz": 0.04}, "Zn17": {"Vzz_1e21_V_per_m2": 0.007, "asymmetry": 0.0, "Vzz_axis": "along c (towards a neighbouring S)", "isotope": "67Zn", "quadrupole_coupling_size_MHz": 0.019, "highest_NQR_line_MHz": 0.006}, "Zn18": {"Vzz_1e21_V_per_m2": 0.008, "asymmetry": 0.0, "Vzz_axis": "along c (towards a neighbouring S)", "isotope": "67Zn", "quadrupole_coupling_size_MHz": 0.023, "highest_NQR_line_MHz": 0.007}, "Zn19": {"Vzz_1e21_V_per_m2": -0.085, "asymmetry": 0.0, "Vzz_axis": "along c (towards a neighbouring S)", "isotope": "67Zn", "quadrupole_coupling_size_MHz": 0.25, "highest_NQR_line_MHz": 0.075}, "Zn20": {"Vzz_1e21_V_per_m2": 0.006, "asymmetry": 0.0, "Vzz_axis": "along c (towards a neighbouring S)", "isotope": "67Zn", "quadrupole_coupling_size_MHz": 0.017, "highest_NQR_line_MHz": 0.005}, "Zn21": {"Vzz_1e21_V_per_m2": 0.009, "asymmetry": 0.0, "Vzz_axis": "along c (towards a neighbouring S)", "isotope": "67Zn", "quadrupole_coupling_size_MHz": 0.026, "highest_NQR_line_MHz": 0.008}, "Zn22": {"Vzz_1e21_V_per_m2": 0.0}, "Zn23": {"Vzz_1e21_V_per_m2": 0.014, "asymmetry": 0.0, "Vzz_axis": "along c (towards a neighbouring S)", "isotope": "67Zn", "quadrupole_coupling_size_MHz": 0.042, "highest_NQR_line_MHz": 0.013}, "Zn24": {"Vzz_1e21_V_per_m2": 0.0}, "S1": {"Vzz_1e21_V_per_m2": 0.079, "asymmetry": 0.0, "isotope": "33S", "quadrupole_coupling_size_MHz": 0.133, "highest_NQR_line_MHz": 0.067}, "S2": {"Vzz_1e21_V_per_m2": 0.012, "asymmetry": 0.0, "isotope": "33S", "quadrupole_coupling_size_MHz": 0.02, "highest_NQR_line_MHz": 0.01}, "S3": {"Vzz_1e21_V_per_m2": 0.079, "asymmetry": 0.0, "isotope": "33S", "quadrupole_coupling_size_MHz": 0.133, "highest_NQR_line_MHz": 0.066}, "S4": {"Vzz_1e21_V_per_m2": 0.017, "asymmetry": 0.0, "isotope": "33S", "quadrupole_coupling_size_MHz": 0.028, "highest_NQR_line_MHz": 0.014}, "S5": {"Vzz_1e21_V_per_m2": 0.081, "asymmetry": 0.0, "isotope": "33S", "quadrupole_coupling_size_MHz": 0.136, "highest_NQR_line_MHz": 0.068}, "S6": {"Vzz_1e21_V_per_m2": 0.013, "asymmetry": 0.0, "isotope": "33S", "quadrupole_coupling_size_MHz": 0.023, "highest_NQR_line_MHz": 0.011}, "S7": {"Vzz_1e21_V_per_m2": 0.005, "asymmetry": 0.0, "isotope": "33S", "quadrupole_coupling_size_MHz": 0.0088, "highest_NQR_line_MHz": 0.0044}, "S8": {"Vzz_1e21_V_per_m2": 0.196, "asymmetry": 0.0, "isotope": "33S", "quadrupole_coupling_size_MHz": 0.328, "highest_NQR_line_MHz": 0.164}, "S9": {"Vzz_1e21_V_per_m2": 0.011, "asymmetry": 0.0, "isotope": "33S", "quadrupole_coupling_size_MHz": 0.019, "highest_NQR_line_MHz": 0.009}, "S10": {"Vzz_1e21_V_per_m2": 0.198, "asymmetry": 0.0, "isotope": "33S", "quadrupole_coupling_size_MHz": 0.333, "highest_NQR_line_MHz": 0.166}, "S11": {"Vzz_1e21_V_per_m2": 0.0}, "S12": {"Vzz_1e21_V_per_m2": 0.007, "asymmetry": 0.0, "isotope": "33S", "quadrupole_coupling_size_MHz": 0.012, "highest_NQR_line_MHz": 0.006}, "S13": {"Vzz_1e21_V_per_m2": 0.2, "asymmetry": 0.0, "isotope": "33S", "quadrupole_coupling_size_MHz": 0.337, "highest_NQR_line_MHz": 0.169}, "S14": {"Vzz_1e21_V_per_m2": 0.009, "asymmetry": 0.0, "isotope": "33S", "quadrupole_coupling_size_MHz": 0.015, "highest_NQR_line_MHz": 0.007}, "S15": {"Vzz_1e21_V_per_m2": 0.073, "asymmetry": 0.0, "isotope": "33S", "quadrupole_coupling_size_MHz": 0.123, "highest_NQR_line_MHz": 0.062}, "S16": {"Vzz_1e21_V_per_m2": 0.014, "asymmetry": 0.0, "isotope": "33S", "quadrupole_coupling_size_MHz": 0.024, "highest_NQR_line_MHz": 0.012}, "S17": {"Vzz_1e21_V_per_m2": 0.011, "asymmetry": 0.0, "isotope": "33S", "quadrupole_coupling_size_MHz": 0.018, "highest_NQR_line_MHz": 0.009}, "S18": {"Vzz_1e21_V_per_m2": 0.0}, "S19": {"Vzz_1e21_V_per_m2": 0.199, "asymmetry": 0.0, "isotope": "33S", "quadrupole_coupling_size_MHz": 0.334, "highest_NQR_line_MHz": 0.167}, "S20": {"Vzz_1e21_V_per_m2": 0.007, "asymmetry": 0.0, "isotope": "33S", "quadrupole_coupling_size_MHz": 0.012, "highest_NQR_line_MHz": 0.006}, "S21": {"Vzz_1e21_V_per_m2": 0.007, "asymmetry": 0.0, "isotope": "33S", "quadrupole_coupling_size_MHz": 0.012, "highest_NQR_line_MHz": 0.006}, "S22": {"Vzz_1e21_V_per_m2": 0.0}, "S23": {"Vzz_1e21_V_per_m2": 0.006, "asymmetry": 0.0, "isotope": "33S", "quadrupole_coupling_size_MHz": 0.0096, "highest_NQR_line_MHz": 0.0048}, "S24": {"Vzz_1e21_V_per_m2": 0.007, "asymmetry": 0.0, "isotope": "33S", "quadrupole_coupling_size_MHz": 0.011, "highest_NQR_line_MHz": 0.006}}}, "structure": {"cell": {"a": 3.811, "c": 74.723}, "sites": [["Zn", "1a", 0, 0, 0], ["Zn", "1a", 0, 0, 0.0834], ["Zn", "1a", 0, 0, 0.2083], ["Zn", "1a", 0, 0, 0.2918], ["Zn", "1a", 0, 0, 0.4167], ["Zn", "1a", 0, 0, 0.5001], ["Zn", "1a", 0, 0, 0.6251], ["Zn", "1a", 0, 0, 0.75], ["Zn", "1a", 0, 0, 0.875], ["Zn", "1b", "1/3", "2/3", 0.0417], ["Zn", "1b", "1/3", "2/3", 0.1667], ["Zn", "1b", "1/3", "2/3", 0.3334], ["Zn", "1b", "1/3", "2/3", 0.4584], ["Zn", "1b", "1/3", "2/3", 0.5834], ["Zn", "1b", "1/3", "2/3", 0.7083], ["Zn", "1b", "1/3", "2/3", 0.7918], ["Zn", "1b", "1/3", "2/3", 0.9167], ["Zn", "1c", "2/3", "1/3", 0.1251], ["Zn", "1c", "2/3", "1/3", 0.25], ["Zn", "1c", "2/3", "1/3", 0.375], ["Zn", "1c", "2/3", "1/3", 0.5418], ["Zn", "1c", "2/3", "1/3", 0.6667], ["Zn", "1c", "2/3", "1/3", 0.8334], ["Zn", "1c", "2/3", "1/3", 0.9584], ["S", "1a", 0, 0, 0.0312], ["S", "1a", 0, 0, 0.1146], ["S", "1a", 0, 0, 0.2396], ["S", "1a", 0, 0, 0.323], ["S", "1a", 0, 0, 0.4479], ["S", "1a", 0, 0, 0.5313], ["S", "1a", 0, 0, 0.6563], ["S", "1a", 0, 0, 0.7813], ["S", "1a", 0, 0, 0.9063], ["S", "1b", "1/3", "2/3", 0.073], ["S", "1b", "1/3", "2/3", 0.1979], ["S", "1b", "1/3", "2/3", 0.3646], ["S", "1b", "1/3", "2/3", 0.4897], ["S", "1b", "1/3", "2/3", 0.6146], ["S", "1b", "1/3", "2/3", 0.7396], ["S", "1b", "1/3", "2/3", 0.823], ["S", "1b", "1/3", "2/3", 0.9479], ["S", "1c", "2/3", "1/3", 0.1563], ["S", "1c", "2/3", "1/3", 0.2813], ["S", "1c", "2/3", "1/3", 0.4063], ["S", "1c", "2/3", "1/3", 0.573], ["S", "1c", "2/3", "1/3", 0.6979], ["S", "1c", "2/3", "1/3", 0.8646], ["S", "1c", "2/3", "1/3", 0.9896]], "relaxed_in": "r²SCAN", "starting_structure": "a calculated one from the Materials Project"}, "ground_state": {"method": "r²SCAN", "program": "dft", "energy_above_hull_meV_per_atom": 0, "magnetic_order": "none"}, "notes_on_the_results": {"notes": ["At Zn7, Zn22, Zn24, S11, S18 and S22, Vzz is under 0.005 in size, and is counted as zero."]}, "run_times": {"this_property": ["r²SCAN single point with electric field gradients (48 atoms, 100 k-points): 1.8 min on 16 vCPUs (Intel Xeon)."]}}